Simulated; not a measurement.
{"formula": "Mg2Rh6N", "space_group": "Fm-3m", "property": "optical response and colour of a metal", "method": {"name": "r²SCAN", "program": "dft", "known_error": "In our tests on 21 metals, its reflectance near 633 nm missed the measured one by 4 percentage points in the median, but by 19 to 28 in copper, TiN and AuAl₂, and in an earlier test by 38 in VN."}, "notes": ["The spectrum is that of independent particles, without local fields or spin–orbit coupling. The free electrons' damping isn't calculated, but taken as 0.1 eV. The transitions between bands are smeared by 0.1 eV, and their lifetimes, which would smooth peaks and dips, are left out.", "A reflectance is a flat surface's at normal incidence, and the colour is that of its mirror reflection in daylight. They and ε are means over polarisations. The film is free-standing and has that mean ε, and the sunlight is AM1.5G. The sphere is far smaller than the wavelength, and a value for a range is a mean over photon energy. The dip is the lowest clear local minimum from 390 to 750 nm, and its place is only rough.", "The lowest plasmon is taken as the first energy at which ε₁ rises through zero with an ε₂ under 2, or under 5 if that zero is sharp. The strongest peak of energy loss can lie far higher. Over 8 eV ε₁ often grazes zero, so the plasmon can be many eV wide, and another zero could have counted. Its energy hasn't been tested against measurement."], "values": {"unscreened_plasma_energy_of_free_electrons_eV": 4.75, "lowest_plasmon_eV": 10.1, "interband_onset_eV": null, "reflectance_percent": {"450 nm": 50, "550 nm": 58, "633 nm": 73, "650 nm": 75}, "permittivity_at_633_nm": {"ε1": -14, "ε2": 13}, "dip_in_reflectance": {"wavelength_nm": 420, "reflectance_percent": 45}, "interband_ε2": {"0.5 eV": 112, "0.75 eV": 71, "1 eV": 46, "1.25 eV": 29, "1.5 eV": 34, "2 eV": 12, "3 eV": 11, "5 eV": 7.4}, "plasmonic_quality_−ε1/ε2_at_633_nm": 1.1, "colour_CIELAB": {"L*": 82, "a*": 4, "b*": 9, "C*": 10}, "sunlight_absorbed_by_an_opaque_piece_percent": 33, "daylight_through_a_10_nm_film_percent": 30, "absorption_of_a_small_sphere_in_water_um2_per_um3": {"400 to 700 nm": 19, "700 to 1350 nm": 3.5}, "mean_interband_ε2_from_800_to_2500_nm": 53}, "structure": {"cell": {"a": 7.855}, "sites": [["Mg", "8c", 0.25, 0.25, 0.25], ["Rh", "24e", 0.2568, 0, 0], ["N", "4a", 0, 0, 0]], "relaxed_in": "r²SCAN", "starting_structure": "a calculated one from the Alexandria database"}, "ground_state": {"method": "r²SCAN", "program": "dft", "energy_above_hull_meV_per_atom": 56, "magnetic_order": "none"}, "notes_on_the_results": {"notes": ["The mean ε₁ first rises through zero at 3.48 eV, but with an ε₂ of 9.9 that is too damped to count as a plasmon. The lowest zero that is sharp, or has little loss, is the plasmon at 10.10 eV.", "The mean ε₂ of the transitions between bands is already over 1 at 0.3 eV, the lowest energy that is looked at, so no onset is given. A clear window, in which it stays under 1 just above the plasmon, is looked for only where the plasmon lies under 5 eV.", "The absorption of a small sphere of it in water has no strong, clear peak between 0.5 and 5 eV, but rises to 72 μm² per μm³ by 5 eV. The sphere's plasmon needs ε₁ near −3.5 and a small ε₂."]}, "run_times": {"this_property": ["r²SCAN single point with independent-particle optics (9 atoms, 8×8×8 k-mesh, 135 bands, k·p interpolation between the k-points): 52 s on 4 vCPUs (AMD EPYC)."]}}